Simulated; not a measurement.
{"series": "Ions by the loss of Me from WOₙMe, in the gas", "what_changes": "the number of O ligands, n", "about": "These values are gathered from the members' own records, and the series may have further members that aren't given here. A pair of members is compared in the methods that have both. The methods disagree on it if two put it in opposite orders, each by more than any stated margin, and it's otherwise too close to tell if one is within that margin. Signs are counted likewise. A percentage is null where the mean size is within the margin. Agreement between methods doesn't show that they're right.", "quantities": [{"quantity": "the threshold at 0 K of dissociative attachment, with the electron on what is lost, in eV", "methods_and_checks": ["A threshold is the least energy that an electron has to bring for the parts at rest, with no barrier or resonance calculated, and a negative one means that the step gives out energy. Single points in PySCF, in a triple-zeta basis with diffuse functions (quadruple zeta for CCSD(T)), on ωB97X-D3(BJ) structures, with a shared spin–orbit shift and, unless the value is vertical, zero-point energy. A member may never have been made. Each ion has the lowest form that any start reached. Other isomers weren't searched for, and may lie lower. Thresholds of attachment aren't checked against measurements."], "members": [{"member": "e⁻ + WMe → W + CH3⁻", "note": "The quintet of W lies too close to its septet to be sure of its spin.", "ωB97M-V": 2.65, "PBE0-D3(BJ)": 2.72, "r²SCAN-D4": 2.67, "B2GP-PLYP-D3(BJ)": 2.8, "CCSD(T)": 2.54}, {"member": "e⁻ + W(O)Me → WO + CH3⁻", "note": "The methods disagree on the spin of WO: the singlet is lower in r²SCAN-D4, by up to 0.03 eV. The relaxed WO is taken as the triplet in every method.", "ωB97M-V": 2.61, "PBE0-D3(BJ)": 2.99, "r²SCAN-D4": 3.13, "B2GP-PLYP-D3(BJ)": 2.68, "CCSD(T)": 2.48}, {"member": "e⁻ + WO2Me → WO2 + CH3⁻", "note": "In ωB97M-V, WO2 is a mixture of spins (⟨S²⟩ is 0.44, against 0.00 for a pure singlet), and no energy is corrected for that.", "ωB97M-V": 3.37, "PBE0-D3(BJ)": 3.51, "r²SCAN-D4": 3.47, "B2GP-PLYP-D3(BJ)": 3.44, "CCSD(T)": 3.22}], "agreement": {"margin": 0.05, "all methods": {"on_each_member's_sign": {"agree": 3, "disagree": 0}, "on_each_pair's_order": {"agree": 2, "disagree": 1}}, "PBE0-D3(BJ) against ωB97M-V": {"on_each_member's_sign": {"agree": 3, "disagree": 0}, "on_each_pair's_order": {"agree": 2, "disagree": 0, "too_close_to_tell": 1}, "mean_difference": 0.197, "mean_absolute_difference_as_percent_of_the_mean_size": 6.8, "mean_absolute_difference_in_changes_between_members_as_percent_of_their_mean_size": 40.8}, "r²SCAN-D4 against ωB97M-V": {"on_each_member's_sign": {"agree": 3, "disagree": 0}, "on_each_pair's_order": {"agree": 2, "disagree": 0, "too_close_to_tell": 1}, "mean_difference": 0.213, "mean_absolute_difference_as_percent_of_the_mean_size": 7.4, "mean_absolute_difference_in_changes_between_members_as_percent_of_their_mean_size": 65.8}, "B2GP-PLYP-D3(BJ) against ωB97M-V": {"on_each_member's_sign": {"agree": 3, "disagree": 0}, "on_each_pair's_order": {"agree": 2, "disagree": 0, "too_close_to_tell": 1}, "mean_difference": 0.0967, "mean_absolute_difference_as_percent_of_the_mean_size": 3.4, "mean_absolute_difference_in_changes_between_members_as_percent_of_their_mean_size": 10.5}, "CCSD(T) against ωB97M-V": {"on_each_member's_sign": {"agree": 3, "disagree": 0}, "on_each_pair's_order": {"agree": 2, "disagree": 0, "too_close_to_tell": 1}, "mean_difference": -0.13, "mean_absolute_difference_as_percent_of_the_mean_size": 4.5, "mean_absolute_difference_in_changes_between_members_as_percent_of_their_mean_size": 5.3}}}, {"quantity": "the threshold at 0 K of dissociative ionisation, in eV", "methods_and_checks": ["A threshold is the least energy that an electron has to bring for the parts at rest, with no barrier or resonance calculated, and a negative one means that the step gives out energy. Single points in PySCF, in a triple-zeta basis with diffuse functions (quadruple zeta for CCSD(T)), on ωB97X-D3(BJ) structures, with a shared spin–orbit shift and, unless the value is vertical, zero-point energy. A member may never have been made. Each ion has the lowest form that any start reached. Other isomers weren't searched for, and may lie lower. The check that follows covers only the members that are marked as within it. On 16 measured thresholds of dissociative ionisation (of halomethanes, three hydrides and three carbonyls), ωB97M-V is off by a mean of 0.25 eV (2.1%), which passes the limit of 3% that was set beforehand, as do its trends."], "members": [{"member": "e⁻ + WMe → W⁺ + CH3 + 2 e⁻", "ωB97M-V": 10.28, "PBE0-D3(BJ)": 10.46, "r²SCAN-D4": 10.46, "B2GP-PLYP-D3(BJ)": 10.27, "CCSD(T)": 10.23}, {"member": "e⁻ + W(O)Me → WO⁺ + CH3 + 2 e⁻", "ωB97M-V": 10.74, "PBE0-D3(BJ)": 10.66, "r²SCAN-D4": 10.58, "B2GP-PLYP-D3(BJ)": 10.51, "CCSD(T)": 10.49}, {"member": "e⁻ + WO2Me → WO2⁺ + CH3 + 2 e⁻", "ωB97M-V": 12.25, "PBE0-D3(BJ)": 12.15, "r²SCAN-D4": 12.03, "B2GP-PLYP-D3(BJ)": 11.98, "CCSD(T)": 11.95}], "agreement": {"margin": 0.05, "all methods": {"on_each_member's_sign": {"agree": 3, "disagree": 0}, "on_each_pair's_order": {"agree": 3, "disagree": 0}}, "PBE0-D3(BJ) against ωB97M-V": {"on_each_member's_sign": {"agree": 3, "disagree": 0}, "on_each_pair's_order": {"agree": 3, "disagree": 0}, "mean_difference": 0.0, "mean_absolute_difference_as_percent_of_the_mean_size": 1.1, "mean_absolute_difference_in_changes_between_members_as_percent_of_their_mean_size": 14.2}, "r²SCAN-D4 against ωB97M-V": {"on_each_member's_sign": {"agree": 3, "disagree": 0}, "on_each_pair's_order": {"agree": 3, "disagree": 0}, "mean_difference": -0.0667, "mean_absolute_difference_as_percent_of_the_mean_size": 1.7, "mean_absolute_difference_in_changes_between_members_as_percent_of_their_mean_size": 20.3}, "B2GP-PLYP-D3(BJ) against ωB97M-V": {"on_each_member's_sign": {"agree": 3, "disagree": 0}, "on_each_pair's_order": {"agree": 3, "disagree": 0}, "mean_difference": -0.17, "mean_absolute_difference_as_percent_of_the_mean_size": 1.5, "mean_absolute_difference_in_changes_between_members_as_percent_of_their_mean_size": 13.2}, "CCSD(T) against ωB97M-V": {"on_each_member's_sign": {"agree": 3, "disagree": 0}, "on_each_pair's_order": {"agree": 3, "disagree": 0}, "mean_difference": -0.2, "mean_absolute_difference_as_percent_of_the_mean_size": 1.8, "mean_absolute_difference_in_changes_between_members_as_percent_of_their_mean_size": 12.7}}}, {"quantity": "the threshold at 0 K of dissociative attachment, with the electron on what remains, in eV", "methods_and_checks": ["A threshold is the least energy that an electron has to bring for the parts at rest, with no barrier or resonance calculated, and a negative one means that the step gives out energy. Single points in PySCF, in a triple-zeta basis with diffuse functions (quadruple zeta for CCSD(T)), on ωB97X-D3(BJ) structures, with a shared spin–orbit shift and, unless the value is vertical, zero-point energy. A member may never have been made. Each ion has the lowest form that any start reached. Other isomers weren't searched for, and may lie lower. Thresholds of attachment aren't checked against measurements."], "members": [{"member": "e⁻ + WMe → W⁻ + CH3", "ωB97M-V": 1.65, "PBE0-D3(BJ)": 1.89, "r²SCAN-D4": 1.85, "B2GP-PLYP-D3(BJ)": 1.74, "CCSD(T)": 1.49}, {"member": "e⁻ + W(O)Me → WO⁻ + CH3", "ωB97M-V": 1.68, "PBE0-D3(BJ)": 1.87, "r²SCAN-D4": 1.83, "B2GP-PLYP-D3(BJ)": 1.79, "CCSD(T)": 1.6}, {"member": "e⁻ + WO2Me → WO2⁻ + CH3", "note": "In the reference determinant of CCSD(T), WO2⁻ is a mixture of spins (⟨S²⟩ is 1.09, against 0.75 for a pure doublet), which makes CCSD(T) and B2GP-PLYP-D3(BJ) less sure.", "ωB97M-V": 1.24, "PBE0-D3(BJ)": 1.34, "r²SCAN-D4": 1.24, "B2GP-PLYP-D3(BJ)": 1.44, "CCSD(T)": 1.2}], "agreement": {"margin": 0.05, "all methods": {"on_each_member's_sign": {"agree": 3, "disagree": 0}, "on_each_pair's_order": {"agree": 2, "disagree": 0, "too_close_to_tell": 1}}, "PBE0-D3(BJ) against ωB97M-V": {"on_each_member's_sign": {"agree": 3, "disagree": 0}, "on_each_pair's_order": {"agree": 2, "disagree": 0, "too_close_to_tell": 1}, "mean_difference": 0.177, "mean_absolute_difference_as_percent_of_the_mean_size": 11.6, "mean_absolute_difference_in_changes_between_members_as_percent_of_their_mean_size": 31.8}, "r²SCAN-D4 against ωB97M-V": {"on_each_member's_sign": {"agree": 3, "disagree": 0}, "on_each_pair's_order": {"agree": 2, "disagree": 0, "too_close_to_tell": 1}, "mean_difference": 0.117, "mean_absolute_difference_as_percent_of_the_mean_size": 7.7, "mean_absolute_difference_in_changes_between_members_as_percent_of_their_mean_size": 45.5}, "B2GP-PLYP-D3(BJ) against ωB97M-V": {"on_each_member's_sign": {"agree": 3, "disagree": 0}, "on_each_pair's_order": {"agree": 2, "disagree": 0, "too_close_to_tell": 1}, "mean_difference": 0.133, "mean_absolute_difference_as_percent_of_the_mean_size": 8.8, "mean_absolute_difference_in_changes_between_members_as_percent_of_their_mean_size": 25.0}, "CCSD(T) against ωB97M-V": {"on_each_member's_sign": {"agree": 3, "disagree": 0}, "on_each_pair's_order": {"agree": 2, "disagree": 0, "too_close_to_tell": 1}, "mean_difference": -0.0933, "mean_absolute_difference_as_percent_of_the_mean_size": 6.1, "mean_absolute_difference_in_changes_between_members_as_percent_of_their_mean_size": 27.3}}}]}